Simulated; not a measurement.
{"formula": "LiFePO4", "space_group": "Pnma", "property": "the electronic and static permittivities, Born charges and optical vibrations at Γ", "method": {"name": "the dielectric response, starting from the crystal as relaxed in HSE06", "program": "our DFT code", "run_in": "HSE06", "as_run": ["Our DFT code calculated the response to a field and the vibrations at Γ by perturbation theory in HSE06, for the relaxed crystal, in its magnetic order. The force constants come from a coarser k-mesh than usual, on which soft polar vibrations come out too soft."], "by_quantity": ["birefringence: HSE06, of the electrons alone, at long wavelengths; in size", "refractive index: HSE06, of the electrons alone, at long wavelengths"], "in_general": "Perturbation theory gives the electronic permittivity and, except in most magnets, the Born charges. Where it can't take the ground state's functional, another stands in. Harmonic vibrations give the ions' part. Against measurements, r²SCAN's electronic permittivity was typically 5% off (HSE06's 2%), at worst 31% high or 66% low, and the top frequency 3%. Across 120 crystals, r²SCAN's static permittivity was typically 4% off below 20, and 21% above. Our DFT code gives the electrons' response and force constants. A repeat uses VASP. Our own scripts take slopes where runs give only forces or Berry phases, impose symmetry and sum rules, find the modes, and apply Gonze and Lee's formulas."}, "notes": ["Our DFT code calculated the response to a field and the vibrations at Γ by perturbation theory in HSE06, for the relaxed crystal, in its magnetic order. The force constants come from a coarser k-mesh than usual, on which soft polar vibrations come out too soft."], "structure": {"cell": {"a": 10.343, "b": 6.004, "c": 4.689}, "sites": [["Li", "4a", 0, 0, 0], ["Fe", "4c", 0.2178, 0.25, 0.4746], ["P", "4c", 0.4052, 0.25, 0.9188], ["O", "4c", 0.0424, 0.25, 0.7075], ["O", "4c", 0.4039, 0.25, 0.243], ["O", "8d", 0.1658, 0.5463, 0.2869]], "relaxed_in": "HSE06", "starting_structure": "a measured one from the Crystallography Open Database"}, "values": {"electronic_permittivity": 2.9, "static_permittivity": 8.8, "refractive_index": 1.704, "birefringence": 0.011, "lowest_optical_vibration_at_Γ_in_cm⁻¹": 76, "highest_vibration_at_Γ_without_the_longitudinal_shift_in_cm⁻¹": 1150, "highest_vibration_at_Γ_with_the_longitudinal_shift_in_cm⁻¹": 1185}, "notes_on_the_results": {"notes": ["Electronic permittivity ε∞, with the ions held: 2.90 along a, 2.92 along b and 2.89 along c, with a mean of 2.90. Well below the gap and above the vibrations, the mean gives a refractive index of 1.704, and the birefringence is 0.011.", "Born charges in e, as means over directions: Li +1.12 (principal values +0.85, +1.17 and +1.35), Fe +2.38 (principal values +2.06, +2.48 and +2.59), P +3.47, O1 −1.71 (principal values −2.43, −1.40 and −1.29), O2 −1.66 (principal values −2.39, −1.36 and −1.22), O3 −1.81 (principal values −2.55, −1.67 and −1.19).", "Static permittivity, with the ions free and the cell held: 9.29 along a, 8.79 along b and 8.26 along c, with a mean of 8.78. Of the 5.87 that the ions add to the mean, 1.45 comes from the vibration at 219 cm⁻¹ (kinetic energy 48% Li, 27% O and 17% Fe), 0.81 from that at 175 cm⁻¹ (68% Li and 25% O) and 0.50 from that at 344 cm⁻¹ (48% Li and 45% O). The polar vibrations' mean frequency, weighted by what each adds and taken over inverse squares, is 247 cm⁻¹.", "Optical vibrations at Γ, without the longitudinal shift, run from 76 to 1150 cm⁻¹, and number 81. The lowest one's kinetic energy is 46% O, 23% P, 21% Fe and 10% Li, and the highest one's 56% O and 43% P. With the field that a long polar wave brings, the highest frequency in any direction is 1185 cm⁻¹."]}, "run_times": {"this_calculation": ["Our DFT code, HSE06 DFPT Γ-point phonons with their ground state (28 atoms, 18 k-points, spin-polarised): 76 min on 32 vCPUs (AMD EPYC).", "Our DFT code, HSE06 single point (28 atoms, 36 k-points, spin-polarised): 4.5 min on 16 vCPUs (AMD EPYC).", "Our DFT code, HSE06 DFPT permittivity and Born charges with their ground state (28 atoms, 36 k-points, spin-polarised): 28 min on 32 vCPUs (AMD EPYC).", "Together these used 57 vCPU-hours."]}}